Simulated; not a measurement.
{"material": "Sr(111) on VC(110) (rock salt structure)", "family": "metal films on conducting carbides and nitrides", "design": {"metal": "Sr(111)", "substrate": "VC(110)"}, "interface": "Sr(111) on VC(110) (rock salt structure)", "metal_structure": "fcc", "model": "A clean film on a clean face, at 0 K. It is strained to a common cell with at least six of its atoms to a layer, and never to a smaller one or a multiple of that, even where the two lattices match, so it usually meets the face at many different sites. The work of adhesion is the work to part them, or twice the metal's surface energy if that is less. The contact angle follows from it by the Young–Dupré equation.", "method": "r²SCAN+rVV10 with PAW at 450 eV, in the DFT code. The learned potential PET-MAD searched for the face's reconstruction and the film's placing, and DFT relaxed the lowest that it found, with the ceramic's lower half held and the film's outer layers rigid. There is no dipole correction. The ceramic's surface energy is that of the lowest reconstruction that PET-MAD found in short searches of the face's smallest cell and of larger ones, by r²SCAN+rVV10, with its own PAW datasets and a smooth cutoff centred on 390 eV. It was relaxed on the slab's top, and the underside's share was taken off, so that the value is for a slab with it on both faces. A longer search might lower it. Each material's crystal, the ceramic's surface energy, the metal's and an insulator's band edges were calculated once beforehand, and aren't among this design's timed runs. The crystals and edges are from the DFT code, and a surface energy whose method isn't given above is from the DFT code.", "check_against_measurements": {"summary": "The work of adhesion was compared with published wetting, mostly read at second hand (Samsonov 1980, Xiao 1996, Nicholas 1998, Frage 2002, and others). Nearly all is of liquid drops, whose works were divided by 0.78, the median ratio of the liquids' measured tensions to the calculated surface energies. Only six pairs on these crystals were scored, too few for a verdict. Changes between Ag, Cu, Co and Ni on TiN were 0.89 J/m² off, against 1.68 for predicting none. The one change of substrate was 2.7 J/m² off, against a single doubtful angle for Co on ZrN, so the least change is supported only for a change of metal. On TiN and TiC, Ag, Cu, Co and Sn came out 0.5 to 1.2 J/m² too high. Pairs that reacted in the laboratory or were disputed were left out, though some are allowed here, such as Co on TiC. The angle was not scored, and the height is unchecked. Those six are all on the rock salt structure. Two that were found later, Cu on Mo₂C and Ag on Ti₂SnC, were missed by 0.1 and 0.2 J/m². The second was calculated to wet fully, so its value is just twice silver's surface energy. The other structures are unchecked, as are films of Sb, Bi and compounds.", "properties": {"work of adhesion": {"bar": "missed, with an error in a change of 1.30 J/m² where at most 0.45 was allowed, on 4 independent changes where 8 were needed", "least_change_taken_as_resolved": "1.5 J/m²"}}}, "caution": "Some of these results are doubtful; see the notes after them.", "work_of_adhesion_J_per_m2": null, "work_to_part_J_per_m2": null, "work_to_part_before_sides_relax_J_per_m2": null, "work_to_part_by_PET_MAD_J_per_m2": null, "given_back_as_sides_relax_J_per_m2": null, "contact_angle_degrees": null, "metal_surface_energy_J_per_m2": 0.43, "ceramic_surface_energy_mean_of_both_faces_J_per_m2": 3.3, "first_layer_above_highest_ceramic_atom_angstrom": 2.11, "first_layer_to_nearest_ceramic_atom": {"Sr–C": {"least_angstrom": 2.46, "mean_angstrom": 2.49, "film_atoms": 8, "film_atoms_near_the_least": 8, "near_means_within_angstrom": 0.35}, "Sr–V": {"least_angstrom": 3.32, "mean_angstrom": 3.37, "film_atoms": 8, "film_atoms_near_the_least": 8, "near_means_within_angstrom": 0.35}}, "in_the_top_angstrom_of_a_cell_of_the_bare_face": "1 C and 1 V, for the reconstruction under the film", "area_angstrom2": 133.2, "film_principal_strains": [0.0557, -0.01], "angle_as_laid_between_film_shortest_in_plane_bond_and_face_shortest_repeat_degrees": 13.3, "k_mesh": [3, 2, 1], "structure_relaxed_by_PET_MAD": {"cell_angstrom": [[2.926, 8.277, 0.0], [-14.631, 4.138, 0.0], [0.0, 0.0, 31.324]], "elements": ["C", "C", "C", "C", "C", "C", "C", "C", "C", "C", "C", "V", "V", "V", "V", "V", "V", "V", "V", "V", "V", "V", "C", "C", "C", "C", "C", "C", "C", "C", "C", "C", "C", "V", "V", "V", "V", "V", "V", "V", "V", "V", "V", "V", "C", "C", "C", "C", "C", "C", "C", "C", "C", "C", "C", "V", "V", "V", "V", "V", "V", "V", "V", "V", "V", "V", "C", "C", "C", "C", "C", "C", "C", "C", "C", "C", "C", "V", "V", "V", "V", "V", "V", "V", "V", "V", "V", "V", "C", "C", "C", "C", "C", "C", "C", "C", "C", "C", "C", "V", "V", "V", "V", "V", "V", "V", "V", "V", "V", "V", "C", "C", "C", "C", "C", "C", "C", "C", "C", "C", "C", "V", "V", "V", "V", "V", "V", "V", "V", "V", "V", "V", "Sr", "Sr", "Sr", "Sr", "Sr", "Sr", "Sr", "Sr", "Sr", "Sr", "Sr", "Sr", "Sr", "Sr", "Sr", "Sr", "Sr", "Sr", "Sr", "Sr", "Sr", "Sr", "Sr", "Sr", "Sr", "Sr", "Sr", "Sr", "Sr", "Sr", "Sr", "Sr"], "positions_angstrom": [[-11.703, 6.21, 5.5], [-11.703, 10.349, 5.5], [-8.777, 6.21, 5.5], [-8.777, 10.349, 5.5], [-5.851, 6.21, 5.5], [-5.851, 10.349, 5.5], [-2.925, 6.21, 5.5], [-5.851, 2.072, 5.5], [0.002, 2.072, 5.5], [0.002, 6.21, 5.5], [-2.925, 2.072, 5.5], [-11.704, 4.139, 5.727], [-11.704, 8.277, 5.727], [-8.777, 4.139, 5.727], [-8.777, 8.277, 5.727], [-5.851, 4.139, 5.727], [-5.851, 8.277, 5.727], [-2.925, 4.139, 5.727], [-2.925, 8.277, 5.727], [-14.63, 4.139, 5.727], [0.001, 4.139, 5.727], [0.001, 8.277, 5.727], [-10.241, 4.14, 6.979], [-10.241, 8.278, 6.979], [-7.315, 4.14, 6.979], [-7.315, 8.278, 6.979], [-4.389, 4.14, 6.979], [-4.389, 8.278, 6.979], [-1.462, 4.14, 6.979], [-1.462, 8.278, 6.979], [-13.167, 4.14, 6.979], [-13.167, 8.278, 6.979], [1.464, 8.278, 6.979], [-10.24, 6.209, 6.954], [-10.24, 10.347, 6.954], [-7.314, 6.209, 6.954], [-7.314, 10.347, 6.954], [-4.388, 6.209, 6.954], [-7.314, 2.07, 6.954], [-1.462, 6.209, 6.954], [-4.388, 2.07, 6.954], [-13.167, 6.209, 6.954], [1.464, 6.209, 6.954], [-1.462, 2.07, 6.954], [-11.705, 6.207, 8.469], [-11.705, 10.346, 8.469], [-8.779, 6.207, 8.469], [-8.779, 10.346, 8.469], [-5.852, 6.207, 8.469], [-5.852, 10.346, 8.469], [-2.926, 6.207, 8.469], [-5.852, 2.069, 8.469], [-0.0, 2.069, 8.469], [-0.0, 6.207, 8.469], [-2.926, 2.069, 8.469], [-11.705, 4.138, 8.469], [-11.705, 8.277, 8.469], [-8.779, 4.138, 8.469], [-8.779, 8.277, 8.469], [-5.852, 4.138, 8.469], [-5.852, 8.277, 8.469], [-2.926, 4.138, 8.469], [-2.926, 8.277, 8.469], [0.0, 0.0, 8.469], [-0.0, 4.138, 8.469], [-0.0, 8.277, 8.469], [-10.233, 4.137, 9.946], [-10.254, 8.272, 9.915], [-7.32, 4.133, 9.952], [-7.306, 8.276, 9.917], [-4.397, 4.138, 9.919], [-4.383, 8.281, 9.952], [-1.45, 4.142, 9.918], [-1.47, 8.276, 9.948], [-13.16, 4.14, 9.91], [1.463, 4.138, 9.937], [1.453, 8.274, 9.912], [-10.24, 6.197, 9.913], [-10.244, 10.346, 9.889], [-7.317, 6.199, 9.913], [-7.31, 10.352, 9.91], [-4.389, 6.218, 9.913], [-7.315, 2.069, 9.94], [-1.465, 6.217, 9.915], [-4.396, 2.064, 9.913], [-13.167, 6.212, 9.908], [1.459, 6.204, 9.911], [-1.464, 2.071, 9.892], [-11.712, 6.209, 11.426], [-11.71, 10.338, 11.397], [-8.782, 6.199, 11.424], [-8.785, 10.35, 11.39], [-5.852, 6.206, 11.426], [-5.853, 10.353, 11.459], [-2.923, 6.212, 11.426], [-5.852, 2.06, 11.462], [0.001, 2.072, 11.398], [0.006, 6.201, 11.433], [-2.922, 2.061, 11.397], [-11.701, 4.148, 11.44], [-11.719, 8.274, 11.448], [-8.784, 4.139, 11.5], [-8.788, 8.273, 11.41], [-5.867, 4.129, 11.457], [-5.84, 8.286, 11.457], [-2.921, 4.14, 11.415], [-2.924, 8.276, 11.501], [-14.636, 4.137, 11.41], [0.01, 4.139, 11.453], [-0.011, 8.265, 11.449], [-10.301, 4.136, 13.005], [-10.209, 8.279, 12.879], [-7.267, 4.139, 13.018], [-7.377, 8.278, 12.873], [-4.332, 4.132, 12.878], [-4.445, 8.272, 13.014], [-1.494, 4.129, 12.888], [-1.408, 8.271, 13.012], [-13.222, 4.137, 12.866], [-13.169, 8.269, 13.029], [1.513, 8.268, 12.88], [-10.253, 6.237, 12.675], [-10.247, 10.348, 12.622], [-7.314, 6.236, 12.672], [-7.352, 10.344, 12.669], [-4.394, 6.183, 12.671], [-7.318, 2.073, 12.733], [-1.457, 6.178, 12.679], [-4.358, 2.077, 12.676], [-13.184, 6.2, 12.671], [1.476, 6.218, 12.679], [-1.459, 2.068, 12.63], [-5.849, 12.624, 15.051], [-17.583, 12.214, 15.047], [-14.139, 12.494, 15.096], [-9.26, 12.338, 15.064], [-3.463, 16.646, 15.092], [-17.034, 16.502, 15.1], [-12.048, 16.464, 15.072], [-8.424, 16.622, 15.049], [-7.299, 13.955, 18.87], [-19.013, 14.802, 18.766], [-14.61, 15.829, 18.79], [-11.629, 12.955, 18.805], [-8.713, 9.796, 18.751], [-17.529, 18.942, 18.835], [-16.086, 11.703, 18.936], [-10.202, 17.112, 18.923], [-7.751, 16.462, 22.322], [-4.825, 13.359, 22.322], [-15.067, 18.531, 22.322], [-12.141, 15.428, 22.322], [-9.214, 12.324, 22.322], [-6.288, 9.22, 22.322], [-16.53, 14.393, 22.322], [-13.604, 11.289, 22.322], [-6.776, 11.634, 25.824], [-18.481, 12.669, 25.824], [-14.092, 13.703, 25.824], [-11.165, 10.6, 25.824], [-5.313, 15.772, 25.824], [-17.018, 16.807, 25.824], [-12.628, 17.842, 25.824], [-9.702, 14.738, 25.824]]}, "structure_relaxed_by_DFT": {"cell_angstrom": [[2.926, 8.277, 0.0], [-14.631, 4.138, 0.0], [0.0, 0.0, 31.324]], "elements": ["C", "C", "C", "C", "C", "C", "C", "C", "C", "C", "C", "V", "V", "V", "V", "V", "V", "V", "V", "V", "V", "V", "C", "C", "C", "C", "C", "C", "C", "C", "C", "C", "C", "V", "V", "V", "V", "V", "V", "V", "V", "V", "V", "V", "C", "C", "C", "C", "C", "C", "C", "C", "C", "C", "C", "V", "V", "V", "V", "V", "V", "V", "V", "V", "V", "V", "C", "C", "C", "C", "C", "C", "C", "C", "C", "C", "C", "V", "V", "V", "V", "V", "V", "V", "V", "V", "V", "V", "C", "C", "C", "C", "C", "C", "C", "C", "C", "C", "C", "V", "V", "V", "V", "V", "V", "V", "V", "V", "V", "V", "C", "C", "C", "C", "C", "C", "C", "C", "C", "C", "C", "V", "V", "V", "V", "V", "V", "V", "V", "V", "V", "V", "Sr", "Sr", "Sr", "Sr", "Sr", "Sr", "Sr", "Sr", "Sr", "Sr", "Sr", "Sr", "Sr", "Sr", "Sr", "Sr", "Sr", "Sr", "Sr", "Sr", "Sr", "Sr", "Sr", "Sr", "Sr", "Sr", "Sr", "Sr", "Sr", "Sr", "Sr", "Sr"], "positions_angstrom": [[-11.703, 6.21, 5.5], [-11.703, 10.349, 5.5], [-8.777, 6.21, 5.5], [-8.777, 10.349, 5.5], [-5.851, 6.21, 5.5], [-5.851, 10.349, 5.5], [-2.925, 6.21, 5.5], [-5.851, 2.072, 5.5], [0.002, 2.072, 5.5], [0.002, 6.21, 5.5], [-2.925, 2.072, 5.5], [-11.704, 4.139, 5.727], [-11.704, 8.277, 5.727], [-8.777, 4.139, 5.727], [-8.777, 8.277, 5.727], [-5.851, 4.139, 5.727], [-5.851, 8.277, 5.727], [-2.925, 4.139, 5.727], [-2.925, 8.277, 5.727], [-14.63, 4.139, 5.727], [0.001, 4.139, 5.727], [0.001, 8.277, 5.727], [-10.241, 4.14, 6.979], [-10.241, 8.278, 6.979], [-7.315, 4.14, 6.979], [-7.315, 8.278, 6.979], [-4.389, 4.14, 6.979], [-4.389, 8.278, 6.979], [-1.462, 4.14, 6.979], [-1.462, 8.278, 6.979], [-13.167, 4.14, 6.979], [-13.167, 8.278, 6.979], [1.464, 8.278, 6.979], [-10.24, 6.209, 6.954], [-10.24, 10.347, 6.954], [-7.314, 6.209, 6.954], [-7.314, 10.347, 6.954], [-4.388, 6.209, 6.954], [-7.314, 2.07, 6.954], [-1.462, 6.209, 6.954], [-4.388, 2.07, 6.954], [-13.167, 6.209, 6.954], [1.464, 6.209, 6.954], [-1.462, 2.07, 6.954], [-11.705, 6.207, 8.469], [-11.705, 10.346, 8.469], [-8.779, 6.207, 8.469], [-8.779, 10.346, 8.469], [-5.852, 6.207, 8.469], [-5.852, 10.346, 8.469], [-2.926, 6.207, 8.469], [-5.852, 2.069, 8.469], [0.0, 2.069, 8.469], [0.0, 6.207, 8.469], [-2.926, 2.069, 8.469], [-11.705, 4.138, 8.469], [-11.705, 8.277, 8.469], [-8.779, 4.138, 8.469], [-8.779, 8.277, 8.469], [-5.852, 4.138, 8.469], [-5.852, 8.277, 8.469], [-2.926, 4.138, 8.469], [-2.926, 8.277, 8.469], [0.0, 0.0, 8.469], [0.0, 4.138, 8.469], [0.0, 8.277, 8.469], [-10.236, 4.14, 9.931], [-10.253, 8.274, 9.91], [-7.321, 4.135, 9.935], [-7.31, 8.277, 9.908], [-4.395, 4.136, 9.91], [-4.384, 8.278, 9.935], [-1.453, 4.138, 9.911], [-1.469, 8.272, 9.932], [-13.162, 4.139, 9.905], [1.462, 4.137, 9.926], [1.456, 8.273, 9.906], [-10.243, 6.206, 9.921], [-10.243, 10.345, 9.9], [-7.316, 6.205, 9.917], [-7.311, 10.348, 9.918], [-4.389, 6.205, 9.917], [-7.316, 2.067, 9.941], [-1.463, 6.204, 9.922], [-4.395, 2.062, 9.92], [-13.166, 6.208, 9.918], [1.46, 6.202, 9.919], [-1.464, 2.065, 9.901], [-11.711, 6.211, 11.417], [-11.711, 10.337, 11.389], [-8.782, 6.198, 11.408], [-8.782, 10.352, 11.379], [-5.853, 6.207, 11.402], [-5.853, 10.351, 11.436], [-2.924, 6.216, 11.41], [-5.853, 2.063, 11.437], [0.003, 2.076, 11.39], [0.004, 6.203, 11.42], [-2.925, 2.062, 11.383], [-11.702, 4.152, 11.416], [-11.714, 8.269, 11.423], [-8.782, 4.134, 11.453], [-8.783, 8.271, 11.386], [-5.86, 4.127, 11.427], [-5.847, 8.288, 11.426], [-2.924, 4.143, 11.389], [-2.925, 8.281, 11.453], [-14.633, 4.138, 11.384], [0.006, 4.146, 11.423], [-0.006, 8.262, 11.419], [-10.296, 4.138, 12.996], [-10.206, 8.276, 12.885], [-7.265, 4.14, 12.996], [-7.369, 8.277, 12.87], [-4.338, 4.137, 12.875], [-4.445, 8.275, 12.995], [-1.5, 4.138, 12.891], [-1.412, 8.276, 13.003], [-13.219, 4.14, 12.872], [-13.167, 8.276, 13.022], [1.51, 8.274, 12.876], [-10.248, 6.215, 12.68], [-10.243, 10.345, 12.63], [-7.311, 6.211, 12.667], [-7.35, 10.352, 12.669], [-4.396, 6.205, 12.667], [-7.317, 2.069, 12.724], [-1.46, 6.2, 12.683], [-4.359, 2.064, 12.673], [-13.184, 6.212, 12.68], [1.477, 6.203, 12.682], [-1.463, 2.07, 12.633], [-5.826, 12.539, 15.065], [-17.602, 12.29, 15.073], [-14.052, 12.473, 15.165], [-9.338, 12.367, 15.145], [-3.597, 16.623, 15.18], [-16.924, 16.517, 15.175], [-12.076, 16.498, 15.114], [-8.379, 16.607, 15.115], [-7.257, 13.945, 18.835], [-19.007, 14.766, 18.748], [-14.606, 15.794, 18.783], [-11.615, 12.894, 18.822], [-8.704, 9.78, 18.771], [-17.521, 18.907, 18.869], [-16.075, 11.659, 18.933], [-10.176, 17.043, 18.944], [-7.739, 16.447, 22.313], [-4.812, 13.343, 22.313], [-15.054, 18.516, 22.313], [-12.128, 15.412, 22.313], [-9.202, 12.308, 22.313], [-6.276, 9.205, 22.313], [-16.517, 14.378, 22.313], [-13.591, 11.274, 22.313], [-6.763, 11.619, 25.815], [-18.468, 12.653, 25.815], [-14.079, 13.688, 25.815], [-11.153, 10.584, 25.815], [-5.3, 15.757, 25.815], [-17.005, 16.792, 25.815], [-12.616, 17.826, 25.815], [-9.69, 14.722, 25.815]]}, "notes_on_the_results": {"warnings": ["The first layer's atoms have moved sideways against one another by 1.3 Å in rms, so that layer has turned or rearranged under the rest of the film, and the results are for that structure.", "The film wasn't laid on the reconstruction whose surface energy is given, but on a costlier one. On the lower one its height, its structure and any barrier could differ a good deal."], "why_null": "Values of work_of_adhesion_J_per_m2, work_to_part_J_per_m2, work_to_part_before_sides_relax_J_per_m2, work_to_part_by_PET_MAD_J_per_m2, given_back_as_sides_relax_J_per_m2 and contact_angle_degrees that aren't known to be sound are left out."}, "run_times": ["search of a film's placings with PET-MAD (164 atoms): 250 s on 16 vCPUs (AMD EPYC).", "r²SCAN+rVV10 relaxation of a slab, 5 runs (32 to 164 atoms): 23 to 627 s each on 16 vCPUs (AMD EPYC)."]}